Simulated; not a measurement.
{"formula": "K2P3", "space_group": "Fmmm", "property": "phonon spectrum", "method": {"name": "harmonic phonons by finite displacements in r²SCAN+rVV10", "program": "The DFT code for the forces and phonopy 4.13 for the interpolation, with our own scripts for the force constants and sums", "known_error": "In our tests of r²SCAN on insulators without moments, the highest optical frequency at Γ, without any longitudinal shift, was typically 1.3% from the measured one (91 crystals) and the entropy at 298 K 1.2% (62), with nine in ten within about 6 and 4%, but one soft polar mode was 30% too low."}, "notes": ["The force constants are from frozen waves at 5 distinct wavevectors, on a superlattice that is at least 12 Å across.", "The LO–TO splitting is from Born charges and ε∞ found by perturbation theory with r²SCAN.", "The sums over the modes are given whether or not the crystal survives to each temperature, and leave out anharmonicity and thermal expansion.", "An instability between the calculated wavevectors could be missed, as could a weak one to a uniform strain.", "The Debye temperature is that of a Debye spectrum with the same mean frequency, and can lie far from the usual one, which rests on the sound waves.", "The dispersion's lines are in the reciprocal axes of the conventional cell, and run from Γ up to the wave that doubles the primitive cell. A point with * is interpolated, which is least sure for the lowest branches, and can make a real mode imaginary. At ζ = 0 the longitudinal modes have their shift for that direction.", "Wavevectors q are in the reciprocal axes of the conventional cell."], "caution": "The crystal's structure or ground state is in some doubt; see the notes after the results.", "structure": {"cell": {"a": 8.528, "b": 9.277, "c": 14.135}, "sites": [["K", "8f", 0.25, 0.25, 0.25], ["K", "8h", 0, 0.2275, 0], ["P", "8i", 0, 0, 0.3466], ["P", "16n", 0.2184, 0, 0.4238]], "relaxed_in": "r²SCAN+rVV10", "starting_structure": "a calculated one from the Materials Project"}, "values": {"has_imaginary_modes": false, "highest_frequency_cm-1": 519, "optical_frequencies_at_gamma_cm-1": [58, 74, 86, 86, 88, 98, 105, 108, 109, 118, 131, 140, 142, 143, 166, 171, 175, 178, 206, 210, 356, 370, 384, 390, 505, 515, 519], "frequencies_at_zone_boundary_cm-1": {"q = (0, 0, 1)": [38, 50, 56, 62, 63, 68, 93, 96, 102, 104, 107, 114, 128, 136, 140, 145, 146, 163, 167, 175, 182, 205, 207, 356, 366, 381, 395, 507, 514, 519], "q = (1/2, 1/2, 1/2)": [49, 50, 64, 67, 84, 94, 96, 97, 101, 106, 110, 116, 118, 124, 132, 141, 150, 157, 169, 174, 177, 206, 208, 355, 366, 386, 390, 507, 515, 518], "q = (0, 1, 0)": [61, 67, 75, 76, 76, 83, 90, 103, 108, 111, 111, 112, 117, 118, 128, 136, 155, 155, 167, 173, 174, 204, 207, 354, 370, 389, 392, 506, 517, 518], "q = (1, 0, 0)": [67, 69, 75, 82, 84, 86, 93, 93, 101, 108, 110, 118, 125, 131, 136, 136, 146, 155, 155, 165, 174, 208, 208, 353, 366, 385, 390, 508, 515, 518]}, "dispersion_cm-1": {"(ζ, 0, 0)": {"ζ = 0": [0, 0, 0, 58, 74, 86, 88, 92, 98, 105, 108, 109, 118, 131, 140, 142, 162, 166, 171, 175, 178, 206, 210, 356, 370, 390, 392, 505, 515, 519], "ζ = 1/2*": [43, 49, 64, 70, 79, 82, 93, 94, 103, 104, 111, 116, 116, 133, 134, 141, 152, 157, 166, 174, 175, 207, 209, 355, 367, 386, 390, 507, 515, 518], "ζ = 1": [67, 69, 75, 82, 84, 86, 93, 93, 101, 108, 110, 118, 125, 131, 136, 136, 146, 155, 155, 165, 174, 208, 208, 353, 366, 385, 390, 508, 515, 518]}, "(0, ζ, 0)": {"ζ = 0": [0, 0, 0, 58, 74, 86, 86, 88, 98, 105, 109, 109, 118, 131, 140, 142, 143, 169, 171, 178, 206, 208, 210, 356, 370, 384, 390, 505, 515, 519], "ζ = 1/2*": [40, 51, 62, 75, 77, 83, 85, 95, 98, 102, 108, 116, 116, 125, 132, 139, 149, 160, 172, 174, 195, 206, 207, 355, 371, 388, 389, 506, 516, 519], "ζ = 1": [61, 67, 75, 76, 76, 83, 90, 103, 108, 111, 111, 112, 117, 118, 128, 136, 155, 155, 167, 173, 174, 204, 207, 354, 370, 389, 392, 506, 517, 518]}, "(0, 0, ζ)": {"ζ = 0": [0, 0, 0, 58, 74, 86, 86, 88, 98, 105, 108, 109, 120, 140, 142, 143, 162, 166, 171, 175, 178, 206, 210, 356, 370, 384, 394, 505, 515, 519], "ζ = 1/2*": [25, 28, 46, 58, 71, 80, 89, 90, 93, 107, 111, 112, 121, 140, 143, 144, 152, 165, 169, 175, 180, 206, 208, 356, 368, 383, 395, 506, 515, 519], "ζ = 1": [38, 50, 56, 62, 63, 68, 93, 96, 102, 104, 107, 114, 128, 136, 140, 145, 146, 163, 167, 175, 182, 205, 207, 356, 366, 381, 395, 507, 514, 519]}}, "density_of_states": {"bin_width_cm-1": 40, "percent_of_modes": [1, 14, 27, 17, 11, 7, 0, 0, 3, 10, 0, 0, 10]}, "mean_frequency_cm-1": 194, "mean_frequency_by_element_cm-1": {"K": 113, "P": 248}, "debye_temperature_of_the_mean_frequency_K": 372, "widest_gap_cm-1": 143, "branch_groups": [{"branches": 23, "range_cm-1": [0, 210], "kinetic_energy_percent": {"K": 52, "P": 48}}, {"branches": 1, "range_cm-1": [353, 356], "kinetic_energy_percent": {"P": 99}}, {"branches": 1, "range_cm-1": [366, 371], "kinetic_energy_percent": {"P": 100}}, {"branches": 2, "range_cm-1": [381, 395], "kinetic_energy_percent": {"P": 100}}, {"branches": 1, "range_cm-1": [505, 508], "kinetic_energy_percent": {"P": 100}}, {"branches": 2, "range_cm-1": [514, 519], "kinetic_energy_percent": {"P": 100}}], "zero_point_energy_meV_per_atom": 36.1, "vibrational_free_energy_meV_per_atom": {"50 K": 35, "100 K": 31, "200 K": 11, "298 K": -19, "600 K": -154, "1000 K": -391}, "vibrational_entropy_J_per_K_mol_atoms": {"50 K": 4.4, "100 K": 12.7, "200 K": 25.2, "298 K": 33.9, "600 K": 50.4, "1000 K": 62.9}, "isochoric_heat_capacity_J_per_K_mol_atoms": {"50 K": 8.4, "100 K": 15.3, "200 K": 20.6, "298 K": 22.6, "600 K": 24.3, "1000 K": 24.7}, "isochoric_specific_heat_at_298_K_J_per_g_K": 0.66, "mean_on_site_force_constant_N_per_m": {"K": 32, "P": 159}, "rms_displacement_along_one_axis_at_298_K_Å": {"K": 0.151, "P": 0.141}, "rms_displacement_along_one_axis_at_0_K_Å": {"K": 0.066, "P": 0.062}, "rms_displacement_by_axis_at_298_K_Å": {"K": {"a": 0.154, "b": 0.14, "c": 0.157}, "P": {"a": 0.124, "b": 0.165, "c": 0.132}}}, "ground_state": {"method": "r²SCAN+rVV10", "program": "dft", "energy_above_hull_meV_per_atom": 0, "magnetic_order": "none"}, "notes_on_the_results": {"notes": ["The optical frequencies at Γ are without the shift of the longitudinal modes, which takes none above the highest.", "The zone's boundary is listed only where a wave doubles the cell. The softest mode there has 66% of its kinetic energy on P and 34% on K, and moves the atoms mostly along a.", "The remaining notes are on the crystal's structure and ground state.", "At its size, the gap in r²SCAN+rVV10 is typically 20 to 40% too narrow, by our tests, and can be under half the real one."]}, "run_times": {"this_property": ["r²SCAN+rVV10 single point, 41 runs: from 9 s (10 atoms, 256 k-points) to 36 s (20 atoms, 128 k-points) on 16 vCPUs (AMD EPYC), summing to 15 min.", "r²SCAN DFPT permittivity and Born charges with their ground state (10 atoms, 75 k-points, further k-points of its own for the field's response): 20 s on 16 vCPUs (AMD EPYC).", "phonopy, phonon spectrum and thermal properties from given force constants (10 atoms): 3 s on 4 vCPUs (AMD EPYC).", "phonopy, phonon density of states from given force constants (10 atoms): 2 s on 4 vCPUs (Intel Xeon).", "phonopy, phonon dispersion from given force constants (10 atoms): 2 s on 4 vCPUs (AMD EPYC).", "Together these used 4.0 vCPU-hours."]}}